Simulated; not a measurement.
{"formula": "Rh7Ir3", "space_group": "C2/m", "property": "Mössbauer parameters", "of": {"nucleus": "193Ir"}, "method": {"name": "r²SCAN", "program": "dft", "known_error": "These runs use's own PAW data, which differ from the ground state's."}, "notes": ["Spin–orbit coupling is left out, which can move the gradients at and beside Ir. In our tests it moved some heavy elements' by next to nothing, and Bi's in Bi₂Se₃ by over half.", "Where the asymmetry is near 1, the signs and Vzz's axis say little."], "caution": "Some of these results are doubtful; see the notes after them.", "values": {"sites": {"Ir1": {"isomer_shift_mm_per_s": 0.67, "quadrupole_splitting_mm_per_s": -0.21, "Vzz_1e21_V_per_m2": -1.18, "asymmetry": 0.93, "Vzz_axis": "along c (towards a neighbouring Rh)"}, "Ir2": {"isomer_shift_mm_per_s": 0.6, "quadrupole_splitting_mm_per_s": -0.12, "Vzz_1e21_V_per_m2": -0.7, "asymmetry": 0.86, "Vzz_axis": "at 47° to its shortest bond (to Ir)"}}, "mean_isomer_shift_mm_per_s": 0.62}, "structure": {"cell": {"a": 13.745, "b": 3.811, "c": 5.392, "beta": 101.24}, "sites": [["Rh", "2a", 0, 0, 0], ["Rh", "4i", 0.1994, 0, 0.5995], ["Rh", "4i", 0.3995, 0, 0.1997], ["Rh", "4i", 0.4009, 0, 0.7009], ["Ir", "2c", 0, 0, 0.5], ["Ir", "4i", 0.2012, 0, 0.1003]], "relaxed_in": "r²SCAN", "starting_structure": "a calculated one from the Alexandria database"}, "ground_state": {"method": "r²SCAN", "program": "dft", "energy_above_hull_meV_per_atom": 9, "magnetic_order": "none"}, "notes_on_the_results": {"notes": ["The parameters are for atoms at rest. Velocities are for the γ ray of 73 keV. The splitting has the sign of eQVzz, for the ground level's tabulated quadrupole moment Q of +751 mb (Stone, IAEA, INDC(NDS)-0833, 2021). A site's number counts its element's sites in the structure's order.", "At Ir1, a coarser mesh of k-points changes the quadrupole splitting by 0.01 mm/s.", "At Ir2, a coarser mesh of k-points changes the quadrupole splitting by 0.01 mm/s.", "By Löwdin's projections in the DFT code, Ir1's d orbitals hold 7.84 electrons, and dxy + dx²−y² − (dxz + dyz)/2 − dz² is −0.02, with z along the axis of Vzz; Ir2's d orbitals hold 7.83 electrons, and dxy + dx²−y² − (dxz + dyz)/2 − dz² is 0.00, with z along the axis of Vzz. These counts move charge from anions to cations, so they compare only between sites with like neighbours, and to about 0.03 electron. A positive imbalance makes Vzz more positive, but uneven p orbitals, which aren't counted, often outweigh it.", "The isomer shift is against Ir metal, from the density at the nucleus by a straight line that is fitted to the measured shifts of 7 sites. So few sites make the known error itself unsure, and five of them are complex ions, which we calculated in salts of our own choice."]}, "run_times": {"this_property": ["r²SCAN single point with electric field gradients (10 atoms, 3,240 k-points): 86 s on 16 vCPUs (Intel Xeon).", "r²SCAN single point with electric field gradients on a coarser k-mesh as a check (10 atoms, 1,500 k-points): 32 s on 16 vCPUs (Intel Xeon).", "r²SCAN single point (10 atoms, 756 k-points): 17 s on 16 vCPUs (AMD EPYC).", "Together these used 36 vCPU-minutes."]}}